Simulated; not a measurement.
{"formula": "Ti3SnC2", "space_group": "P6_3/mmc", "property": "relaxed structure and formation energy", "method": {"name": "r²SCAN", "program": "dft", "known_error": "On alloys and other crystals with few anions or none in our tests, it missed measured formation enthalpies by 0.05 eV per atom and volumes by 1.5% on average. Its competing phases and elements may have used any of our builds. Put on one zero, their energies agreed within 0.13 meV per atom in nine of ten, but about one magnetic run in fifty ended in another state."}, "notes": ["A learned potential took the relaxation's first steps, and DFT finished it. No distortion of lower symmetry was looked for, except any that an order of spins or orbitals brings, so the crystal may be unstable against one.", "The values with spin–orbit coupling rest on a further run, with no atom moved. All the others leave it out.", "The hull is built from a list of measured and predicted phases of these elements, in the same method. Most of those were relaxed by a learned potential and then loosely by DFT, which in a few left the potential's cell as it was.", "In our tests the cohesive energies of 22 transition metals missed by 0.4 eV per atom on average, and a compound carries its elements' errors in proportion.", "The states at the Fermi level are averaged over about 0.1 eV.", "A label such as Ti1 counts that element's sites, in the structure's order.", "Our list of phases has no other structure of this formula, so none was compared.", "The relaxed crystal is itself among the listed phases, one from the Materials Project.", "r²SCAN puts grey tin, the reference for Sn, about 0.1 eV per atom too far below white tin, the metal (against the real difference in Mehl et al., arXiv:2010.07168). So a metal's formation energy can be about 0.1 eV too high for each Sn atom, as our fit to measured intermetallics also finds, with a wide scatter. That changes its energy above the hull only where elemental Sn is a competing phase."], "structure": {"cell": {"a": 3.138, "c": 18.67}, "sites": [["Ti", "2a", 0, 0, 0], ["Ti", "4f", "1/3", "2/3", 0.1245], ["Sn", "2b", 0, 0, 0.25], ["C", "4f", "1/3", "2/3", 0.5685]], "relaxed_in": "r²SCAN", "before_relaxation": {"source": "a calculated one from the Materials Project", "space_group": "P6_3/mmc", "cell": {"a": 3.14, "c": 18.683}, "sites": [["Ti", "2a", 0, 0, 0], ["Ti", "4f", "1/3", "2/3", 0.1248], ["Sn", "2b", 0, 0, 0.25], ["C", "4f", "1/3", "2/3", 0.5684]]}}, "values": {"formation_energy_eV_per_atom": -0.892, "energy_above_hull_meV_per_atom": 0, "cohesive_energy_eV_per_atom": 6.32, "band_gap_eV": 0.0, "states_at_fermi_level_per_eV_per_atom": 0.33, "unenhanced_sommerfeld_coefficient_mJ_per_K2_per_mol_of_atoms": 0.79, "density_g_per_cm3": 5.97, "volume_Å3_per_atom": 13.27, "magnetic_order": "none", "formation_energy_with_spin_orbit_eV_per_atom": -0.892, "band_gap_with_spin_orbit_eV": 0.0, "states_at_fermi_level_with_spin_orbit_per_eV_per_atom": 0.33, "dimensions_of_bonding": 3, "is_polar": false, "nearest_neighbours_Å": {"Ti–C": 2.09, "Ti–Sn": 2.96}, "neighbours": {"Ti1": "6 C at 2.22 Å and 12 Ti (6 at 2.95 and 6 at 3.14 Å) [TiC₆ octahedron]", "Ti2": "3 C at 2.09 Å, 9 Ti (3 at 2.95 and 6 at 3.14 Å) and 3 Sn at 2.96 Å", "Sn": "6 Ti at 2.96 Å and 6 Sn at 3.14 Å [anticuboctahedron]", "C": "6 Ti (3 at 2.09 and 3 at 2.22 Å) [CTi₆ octahedron, angles 86 to 97°]"}, "lowest_mixture_of_other_formulas": [{"formula": "Ti4SnC3", "space_group": "P6_3/mmc", "share_of_atoms": 0.667, "formation_energy_eV_per_atom": -0.913, "structure_is_from": "OQMD"}, {"formula": "Ti2SnC", "space_group": "P6_3/mmc", "share_of_atoms": 0.333, "formation_energy_eV_per_atom": -0.8, "structure_is_from": "the Materials Project"}], "energy_above_that_mixture_meV_per_atom": -16}, "measured": ["Measured: density 5.95 g/cm³ (theoretical density from lattice parameters)."], "notes_on_the_results": {"notes": ["Through its 6 C, Ti1 shares edges with 12 Ti, and corners with 6 Ti (Ti–C–Ti 175°). Through its 3 C, Ti2 shares edges with 3 Ti, and corners with 9 Ti (Ti–C–Ti 97 to 175°). That count leaves out Sn.", "The formation energy is relative to ω-Ti (lower in r²SCAN than its usual form), grey Sn and graphite.", "No lower state came from starting with parallel spins."]}, "run_times": {"relaxation_and_ground_state": ["The learned potential PET-MAD, first guess at the structure, which DFT may not use (12 atoms): 11 s on 4 vCPUs (AMD EPYC).", "r²SCAN single point, 5 runs (12 atoms): from 7 s (242 k-points, spin-polarised, light settings) to 13 s (768 k-points) on 4 vCPUs, summing to 52 s.", "r²SCAN relaxation (12 atoms, 288 k-points, 5 steps): 15 s on 4 vCPUs (Intel Xeon 6975P-C).", "r²SCAN single point with band energies (12 atoms, 441 k-points, bands at 153 k-points): 36 s on 4 vCPUs (Intel Xeon Platinum 8375C).", "r²SCAN single point with density of states (12 atoms, 162 k-points, 1,296-point k-mesh for the density of states): 14 s on 4 vCPUs (Intel Xeon 6975P-C).", "r²SCAN+SOC single point with density of states (12 atoms, 162 k-points, 1,296-point k-mesh for the density of states): 67 s on 4 vCPUs (Intel Xeon Platinum 8259CL).", "Together these used 13 vCPU-minutes."]}}